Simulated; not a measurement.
{"formula": "CsZnPO4", "space_group": "P2_1/c", "property": "spin–orbit splittings at the band edges", "method": {"name": "r²SCAN with spin–orbit coupling", "program": "dft", "known_error": "In our tests on 11 semiconductors with no atom heavier than tellurium, r²SCAN's split-off energies were typically 5% under the measured ones (in Carrier and Wei, arXiv:cond-mat/0403409), while its gaps are usually too narrow, and its spin splittings have had only one test against measurement (Sakano et al., arXiv:1205.3005)."}, "notes": ["The bands, and so the gap, were made self-consistent with spin–orbit coupling, with no atom moved.", "The crystal has an inversion, which with time reversal keeps every level twofold, so no band's spins are split.", "The remaining notes are on the crystal's structure and ground state.", "The gap in r²SCAN is typically 20 to 30% too narrow, by our tests."], "structure": {"cell": {"a": 9.223, "b": 5.448, "c": 18.541, "beta": 90.27}, "sites": [["Cs", "4e", 0.1894, 0.2125, 0.2509], ["Cs", "4e", 0.2909, 0.2435, 0.4966], ["Zn", "4e", 0.0851, 0.7493, 0.5878], ["Zn", "4e", 0.4118, 0.7105, 0.3331], ["P", "4e", 0.0825, 0.749, 0.9037], ["P", "4e", 0.4077, 0.7127, 0.1551], ["O", "4e", 0.0156, 0.0501, 0.631], ["O", "4e", 0.0398, 0.5009, 0.3704], ["O", "4e", 0.0593, 0.7481, 0.485], ["O", "4e", 0.242, 0.6914, 0.8872], ["O", "4e", 0.2899, 0.6921, 0.6029], ["O", "4e", 0.3516, 0.7325, 0.2329], ["O", "4e", 0.441, 0.0578, 0.6363], ["O", "4e", 0.4544, 0.1308, 0.8553]], "relaxed_in": "r²SCAN", "starting_structure": "a calculated one from the Materials Project"}, "values": {"r²SCAN_gap_without_the_coupling_eV": 4.77, "r²SCAN_gap_with_the_coupling_eV": 4.77, "valence_top_at": "Γ", "conduction_bottom_at": "Γ", "valence_spin_splitting_meV": 0, "valence_spin_splitting_coefficient_α_eV_Å": 0, "conduction_spin_splitting_meV": 0, "conduction_spin_splitting_coefficient_α_eV_Å": 0}, "ground_state": {"method": "r²SCAN", "program": "dft", "energy_above_hull_meV_per_atom": 0, "magnetic_order": "none"}, "notes_on_the_results": {"notes": ["Without the coupling, neither edge is a threefold level that lies clear of the other bands, so no split-off energy is given."]}, "run_times": {"this_property": ["r²SCAN+SOC single point with band energies (56 atoms, 12 k-points, with a search for the band edges over many further k-points): 65 s on 16 vCPUs (Intel Xeon)."]}}